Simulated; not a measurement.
{"formula": "Sr6InAl2", "space_group": "Immm", "property": "magnetic ground state among collinear orders", "method": {"name": "r²SCAN", "program": "dft", "known_error": "On metals with no moment on V to Ni or in an f shell in our tests, it told rightly whether a magnet has a net moment or is an antiferromagnet in 4 of 7, gave moments to 7 of 18 that have no magnetic order, and made weak magnets' moments several times too large. Its competing phases and elements may have used any of our builds. Put on one zero, their energies agreed within 0.13 meV per atom in nine of ten, but about one magnetic run in fifty ended in another state."}, "notes": ["The moments are spins alone, and a site's is that within a sphere whose radius is about 0.4 of its atom's shortest bond.", "A label such as Sr2 counts that element's sites, in the structure's order.", "The polarisation is averaged over about 0.1 eV."], "caution": "Some of these results are doubtful; see the notes after them.", "structure": {"cell": {"a": 10.822, "b": 11.03, "c": 11.922}, "sites": [["Sr", "8l", 0, 0.2957, 0.325], ["Sr", "8m", 0.1972, 0, 0.2459], ["Sr", "8n", 0.1831, 0.2736, 0], ["In", "2a", 0, 0, 0], ["In", "2c", 0.5, 0.5, 0], ["Al", "4e", 0.3719, 0, 0], ["Al", "4j", 0.5, 0, 0.3917]], "relaxed_in": "r²SCAN", "starting_structure": "a calculated one from the Alexandria database"}, "values": {"magnetic_order": "ferromagnetic", "kind_of_order_is_decided_in_this_method": true, "net_moment_μB_per_formula_unit": 0.58, "magnetisation_T": 0.019, "site_moments_μB": {"Sr2": 0.04, "In1": 0.12, "In2": 0.04, "Al1": -0.08, "Al2": -0.03}, "spin_polarisation_at_fermi_level_percent": 18, "list_of_orders": [{"order": "parallel spins", "energy_meV_per_magnetic_atom": 0}, {"order": "no moments", "energy_meV_per_magnetic_atom": 124}]}, "ground_state": {"method": "r²SCAN", "program": "dft", "energy_above_hull_meV_per_atom": 59}, "notes_on_the_results": {"notes": ["By their coarse meshes of k-points, the list's energies can be several meV off.", "DFT often gives a metal weak moments that the real one lacks, so this one's may not be real.", "This is the lowest state found from four collinear starts. The list's distances and energies, per magnetic atom, are from rougher runs with fewer k-points, on the structure relaxed from parallel spins. With the two compared states relaxed and with the full k-points, the best other state lies 84 meV per magnetic atom higher. Most of the moment lies outside the spheres of the atoms that count as magnetic, so these energies aren't couplings between those atoms' spins. The atoms that count as magnetic here are half of the In and half of the Al."]}}